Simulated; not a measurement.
{"formula": "SrAu2Ga2", "space_group": "P4/nmm", "property": "electron–phonon coupling and superconductivity", "method": {"name": "Harmonic phonons and their coupling to the electrons by linear response in r²SCAN, without spin–orbit coupling, and then the isotropic Eliashberg equations, with an assumed μ* of 0.13, the conventional value (arXiv:cond-mat/9604124), which we take at the phonons' root mean square energy", "program": "dft", "known_error": "In our tests on 39 superconductors it gave 0.3 to 5.5 times the measured transition temperature, and typically 1.3 times, on 20 its λ was typically 1.5 times the value inferred from experiment, and a few metals that hardly superconduct, or don't, got transitions of up to 12 K."}, "notes": ["The mesh of phonons stands for a supercell 13 Å wide. The electrons' smearing of 0.4 eV, with which the phonons were calculated, can hide a weak charge-density wave. For the sums over the Fermi surface, the phonons and their coupling were interpolated onto a much denser mesh.", "Spin–orbit coupling is left out, which may matter with Au.", "Our own script gets the gap at 0 K, which is Δ and not 2Δ, from the isotropic transition by Mitrović's fit, the coherence length from that gap, and the penetration depth from λ and the plasma energy, as means over directions for a crystal without defects."], "values": {"electron_phonon_coupling_lambda": 0.66, "lambda_by_the_element_that_moves": {"Sr": 0.07, "Au": 0.4, "Ga": 0.19}, "three_lowest_branches_share_of_lambda_percent": 39, "most_strongly_coupled_share_of_the_zone_that_gives_half_of_lambda_percent": 44, "superconducting_temperature_K": 1.5, "superconducting_temperature_at_other_mu_star_K": {"0.10": 2.1, "0.16": 1.0}, "superconducting_temperature_anisotropic_K": 1.5, "superconducting_temperature_by_mcmillans_formula_K": 1.7, "superconducting_temperature_by_allen_and_dynes_formula_K": 1.8, "superconducting_gap_meV": 0.23, "gap_spread_percent": 28, "london_penetration_depth_nm": 49, "coherence_length_nm": 410, "sommerfeld_coefficient_with_phonon_enhancement_mJ_per_K2_per_mol_of_formula_units": 7.9, "states_of_both_spins_at_fermi_level_per_eV_per_atom": 0.4, "plasma_energy_eV": 5.2, "root_mean_square_fermi_speed_1e6_m_per_s": 0.75, "coupling_weighted_logarithmic_mean_phonon_energy_meV": 6.6, "coupling_weighted_root_mean_square_phonon_energy_meV": 10, "lambda_times_mean_square_phonon_energy_meV2": 70, "phonon_energy_below_which_half_of_lambda_lies_meV": 5.9, "highest_phonon_energy_meV": 23}, "structure": {"origin_choice": 2, "cell": {"a": 4.512, "c": 10.5}, "sites": [["Sr", "2c", 0.25, 0.25, 0.2509], ["Au", "2a", 0.75, 0.25, 0], ["Au", "2c", 0.25, 0.25, 0.6286], ["Ga", "2b", 0.75, 0.25, 0.5], ["Ga", "2c", 0.25, 0.25, 0.8742]], "relaxed_in": "r²SCAN", "starting_structure": "a calculated one from the Materials Project"}, "ground_state": {"method": "r²SCAN", "program": "dft", "energy_above_hull_meV_per_atom": 0, "magnetic_order": "none"}, "notes_on_the_results": {"notes": ["The anisotropic transition temperature is from equations that let the gap vary over the Fermi surface, and follow the density of states away from the Fermi level. At a quarter of that temperature, the middle 90% of the states at the Fermi level have gaps of 0.20 to 0.26 meV, a spread of 28% of their mean.", "With an eighth of the points on the mesh for the Fermi surface, λ comes out within 1%, and the transition within 0.1 K. The full mesh's density of states is within 3% of the converged one. The phonons' own mesh wasn't refined. At q = (0, 0, 0.5), q = (0.5, 0, 0.5) and q = (0.5, 0.5, 0.5) in the reciprocal axes of the cell that is given, where a distortion would double the primitive cell, the phonons are merely interpolated, so an instability there could be missed."]}, "run_times": {"this_property": ["r²SCAN single point, 2 runs (10 atoms): 8 s (75 k-points) and 28 s (432 k-points) on 4 vCPUs (AMD EPYC).", "r²SCAN relaxation (10 atoms, 192 k-points, 2 steps): 8 s on 16 vCPUs (AMD EPYC).", "r²SCAN DFPT electron–phonon coupling with its ground state, Boltzmann resistivity and Eliashberg equations (10 atoms, 216 k-points, 8-point q-mesh, 4,096-point fine k- and q-mesh): 31 min on 60 vCPUs (Intel Xeon).", "Together these used 31 vCPU-hours."]}}